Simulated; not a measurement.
{"formula": "KSe3", "space_group": "C2", "property": "band gap", "method": {"name": "HSE06, without phonons or spin–orbit coupling, but for the values that name the coupling", "program": "dft", "known_error": "In our tests on 150 semiconductors to which it gave 1 to 4 eV, HSE06 missed the measured gap by 0.3 eV on average, and was up to about 1 eV too narrow in ionic ones."}, "notes": ["HSE06's band edges were sought on its k-mesh, at points where the ground state's bands lie at or near their edges, and where its own levels pointed to a narrower gap. So a place that symmetry doesn't fix is usually taken from those bands, and is only rough.", "Coordinates of k are in the reciprocal axes of the conventional cell."], "caution": "The crystal's structure or ground state is in some doubt; see the notes after the results.", "values": {"band_gap_eV": 1.17, "gap_type": "indirect", "valence_top_at": "zone-boundary point k = (1, 0, −0.5)", "conduction_bottom_at": "near k = (1, 0.16, −0.5)", "least_direct_gap_eV": 1.2, "least_direct_gap_at": "zone-boundary point k = (1, 0, −0.5)", "band_gap_with_spin_orbit_eV": 1.13}, "structure": {"cell": {"a": 11.207, "b": 5.376, "c": 8.107, "beta": 95.52}, "sites": [["K", "4c", 0.0728, 0, 0.2547], ["Se", "4c", 0.1349, 0.5089, 0.7045], ["Se", "4c", 0.1113, 0.4958, -0.0078], ["Se", "4c", 0.1966, 0.91, 0.6355]], "relaxed_in": "r²SCAN+rVV10", "starting_structure": "a calculated one from the Materials Project"}, "ground_state": {"method": "r²SCAN+rVV10", "program": "dft", "energy_above_hull_meV_per_atom": 67, "band_gap_eV": 0.65, "magnetic_order": "none"}, "notes_on_the_results": {"notes": ["At their nearest, the two edges' k-points lie 0.18 Å⁻¹ apart.", "The gap with spin–orbit coupling is HSE06's, less the 0.04 eV that the coupling takes from the gap in r²SCAN on this structure.", "The remaining notes are on the crystal's structure and ground state.", "The crystal's relaxation moved far from the starting structure.", "Another structure of this formula, one built by analogy with a form of KS₃, in space group P2_1/c, lies 55 meV per atom below the crystal."]}, "run_times": {"this_property": ["HSE06 single point with band energies (8 atoms, 75 k-points, bands at 6 k-points): 49 s on 16 vCPUs (AMD EPYC).", "r²SCAN single point, 2 runs (8 atoms): 9 s (50 k-points) and 19 s (180 k-points) on 4 vCPUs (AMD EPYC).", "r²SCAN single point with band energies (8 atoms, 96 k-points, bands at 156 k-points): 16 s on 16 vCPUs (AMD EPYC).", "r²SCAN single point with band energies (8 atoms, 96 k-points, bands at 14 k-points): 18 s on 4 vCPUs (AMD EPYC).", "r²SCAN+SOC single point with band energies (8 atoms, 72 k-points, with a search for the band edges over many further k-points): 42 s on 16 vCPUs (AMD EPYC).", "Together these used 32 vCPU-minutes.", "Of these, the runs added for a study of the band edges with spin–orbit coupling (methods run: r²SCAN, r²SCAN+SOC) used 19 vCPU-minutes.", "A calculation may also rest on runs that weren't added for it."]}}